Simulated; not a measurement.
{"formula": "ZrTi2InN", "space_group": "P4/mmm", "property": "magnetic ground state among collinear orders", "method": {"name": "r²SCAN", "program": "dft", "known_error": "On metals with no moment on V to Ni or in an f shell in our tests, it told rightly whether a magnet has a net moment or is an antiferromagnet in 4 of 7, gave moments to 7 of 18 that have no magnetic order, and made weak magnets' moments several times too large. Its competing phases and elements may have used any of our builds. Put on one zero, their energies agreed within 0.13 meV per atom in nine of ten, but about one magnetic run in fifty ended in another state."}, "notes": ["The moments are spins alone, and a site's is that within a sphere whose radius is about 0.4 of its atom's shortest bond."], "caution": "Some of these results are doubtful; see the notes after them.", "values": {"magnetic_order": "antiferromagnetic", "kind_of_order_is_decided_in_this_method": true, "net_moment_μB_per_formula_unit": 0.0, "site_moments_μB": {"Ti": [0.38, -0.38]}, "list_of_orders": [{"order": "the ground state's order (spins opposed in half of the Ti–Ti pairs at 2.94 Å, all of the bridged Ti–Ti pairs at 4.15 Å and none of the Ti–Ti pairs at 4.61 Å)", "energy_meV_per_magnetic_atom": -14.2}, {"order": "spins opposed in half of the Ti–Ti pairs at 2.94 Å, all of the bridged Ti–Ti pairs at 4.15 Å and all of the Ti–Ti pairs at 4.61 Å (0.2 μB on Ti)", "energy_meV_per_magnetic_atom": -1.7}, {"order": "no moments", "energy_meV_per_magnetic_atom": 0}]}, "structure": {"cell": {"a": 4.173, "c": 4.59}, "sites": [["Zr", "1a", 0, 0, 0], ["Ti", "2e", 0, 0.5, 0.5], ["In", "1c", 0.5, 0.5, 0], ["N", "1b", 0, 0, 0.5]], "relaxed_in": "r²SCAN", "starting_structure": "a calculated one from the Alexandria database"}, "ground_state": {"method": "r²SCAN", "program": "dft", "energy_above_hull_meV_per_atom": 59}, "notes_on_the_results": {"notes": ["By their coarse meshes of k-points, the list's energies can be several meV off.", "Spins are opposed in half of the Ti–Ti pairs at 2.95 Å and in all at 4.17 Å. The spins form alternating (110) layers, 3.0 Å apart. The pairs that N bridges at over 140° are Ti–N–Ti at 4.17 Å (180°), all opposed. Only some starts reach its moments, and DFT often gives such a metal moments that the real one lacks, so this one's may not be real.", "This is the lowest state found from nine collinear starts. The list's distances and energies, per Ti, are from rougher runs with fewer k-points, on the structure relaxed from parallel spins. With the two compared states relaxed and with the full k-points, this state lies 16.0 meV per Ti below the state without moments."]}}